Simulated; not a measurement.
{"formula": "CaF2", "space_group": "Fm-3m", "property": "Seebeck coefficient against doping and temperature", "of": {"carriers": "holes"}, "method": {"name": "Boltzmann equation at a constant relaxation time, on r²SCAN's bands with spin–orbit coupling", "program": "The DFT code and BoltzTraP2 26.3.1", "known_error": "In our only tests with gaps over 1 eV in r²SCAN, on three oxides and TiCoSb, whose gaps reach 2.2 eV, it fell short of all 14 measured coefficients, typically by a third."}, "notes": ["BoltzTraP2 interpolated the bands from 165 k-points that symmetry leaves distinct, and misses further points near the edges by about 1 meV.", "Each mass is that of one parabolic band with as many holes and the same conductivity or Seebeck coefficient.", "While one sign of carrier conducts, the coefficient depends on how the relaxation time changes with energy, and not on its length. The second set of values has scattering in proportion to the density of states, which in doped crystals missed measurements by more, nearly always falling short, and sometimes had the wrong sign.", "Doping only moves the Fermi level in the static crystal's bands, which is crude at 10²¹ per cm³. Phonon drag and polarons are left out, and whether the crystal can be so doped or so heated isn't calculated.", "The remaining notes are on the crystal's structure and ground state.", "The gap of a halide in r²SCAN is typically 25 to 35% too narrow, by our tests."], "caution": "Some of these results are doubtful; see the notes after them.", "structure": {"cell": {"a": 5.439}, "sites": [["Ca", "4a", 0, 0, 0], ["F", "8c", 0.25, 0.25, 0.25]], "relaxed_in": "r²SCAN", "starting_structure": "a measured one from the Crystallography Open Database"}, "values": {"net_doping_per_cm3": [1e+18, 1e+19, 1e+20, 1e+21], "seebeck_coefficient_microvolt_per_K": {"300 K": [752, 554, 357, 173], "600 K": [852, 654, 457, 264], "900 K": [920, 722, 524, 330]}, "seebeck_coefficient_with_scattering_by_density_of_states_microvolt_per_K": {"300 K": [695, 497, 301, 125], "600 K": [785, 587, 390, 197], "900 K": [846, 648, 450, 255]}, "conductivity_over_relaxation_time_1e18_per_ohm_m_s": {"300 K": [0.013, 0.13, 1.3, 13], "600 K": [0.011, 0.11, 1.1, 11], "900 K": [0.0094, 0.094, 0.93, 9.1]}, "fermi_level_below_the_valence_band_top_eV": {"300 K": [-0.16, -0.1, -0.04, 0.03], "600 K": [-0.38, -0.26, -0.14, -0.02], "900 K": [-0.64, -0.46, -0.28, -0.1]}, "conductivity_mass_in_electron_masses": {"300 K": [2.1, 2.1, 2.1, 2.2], "600 K": [2.5, 2.5, 2.5, 2.6], "900 K": [3.0, 3.0, 3.0, 3.1]}, "seebeck_mass_in_electron_masses": {"300 K": [7.4, 7.4, 7.4, 7.5], "600 K": [8.1, 8.1, 8.1, 8.2], "900 K": [9.1, 9.1, 9.1, 9.3]}, "highest_power_factor_over_relaxation_time_1e10_W_per_m_K2_s": {"300 K": 38, "600 K": 76, "900 K": 99}, "doping_at_that_power_factor_per_cm3": {"300 K": 1e+21, "600 K": 1e+21, "900 K": 1e+21}, "seebeck_coefficient_at_that_power_factor_microvolt_per_K": {"300 K": 173, "600 K": 264, "900 K": 330}, "gap_of_these_bands_eV": 8.03}, "ground_state": {"method": "r²SCAN", "program": "dft", "energy_above_hull_meV_per_atom": 0, "magnetic_order": "none"}, "notes_on_the_results": {"notes": ["The bands have a gap of 8.03 eV, against a gap of 8.03 eV without spin–orbit coupling.", "Within 0.3 eV of their top, the valence bands have maxima at X (3 valleys), at a point near k = (0.32, 0, 0) (6 valleys, 0.22 eV lower), at Γ (one valley, 0.24 eV lower) and at W (6 valleys, 0.27 eV lower). Here k is in the reciprocal axes of the conventional cell. Valleys with a barrier of under 15 meV between them count as one.", "The highest power factor is sought among the dopings of 10¹⁷ to 10²¹ per cm³ that give the coefficient the carriers' own sign, and leave the Fermi level within 0.5 eV of the gap. At 300, 600 and 900 K it is still rising at one of those limits.", "The remaining notes are on the crystal's structure and ground state.", "Only estimates put some other structures of this formula higher, so one may still be lower. They rest partly on a stored DFT result in the DFT code's r²SCAN+rVV10, shifted by a fit to the scale of the DFT code's r²SCAN, and partly on a structure that a learned potential relaxed, and DFT didn't."]}, "run_times": {"this_property": ["r²SCAN+SOC single point with band energies, 3 runs (3 atoms, 6×6×6 k-mesh): from 2 s (bands at 8 k-points) to 8 s (bands at 148 k-points) on 4 vCPUs (Intel Xeon), summing to 14 s.", "BoltzTraP2, band interpolation and Boltzmann transport (3 atoms, 5 bands, 165 irreducible k-points): 17 s on 4 vCPUs (AMD EPYC).", "BoltzTraP2, band interpolation and search for valleys (3 atoms, 5 bands, 165 irreducible k-points): 8 s on 4 vCPUs (AMD EPYC).", "Together these used 2.6 vCPU-minutes."]}}